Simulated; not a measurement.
{"formula": "FePd3Cu", "space_group": "Cmcm", "property": "relaxed structure and formation energy", "method": {"name": "r²SCAN", "program": "dft", "known_error": "On magnetic metals in our tests, it missed measured formation enthalpies by 0.08 eV per atom and volumes by 2% on average. Its competing phases and elements may have used any of our builds. Put on one zero, their energies agreed within 0.13 meV per atom in nine of ten, but about one magnetic run in fifty ended in another state."}, "notes": ["A learned potential took the relaxation's first steps, and DFT finished it. No distortion of lower symmetry was looked for, except any that an order of spins or orbitals brings, so the crystal may be unstable against one.", "The hull is built from a list of measured and predicted phases of these elements, in the same method. Most of those were relaxed by a learned potential and then loosely by DFT, which in a few left the potential's cell as it was.", "In our tests the cohesive energies of 22 transition metals missed by 0.4 eV per atom on average, and a compound carries its elements' errors in proportion.", "The states at the Fermi level are averaged over about 0.1 eV.", "A label such as Pd1 counts that element's sites, in the structure's order.", "The formation energy is relative to ferromagnetic bcc Fe, fcc Pd (ferromagnetic in r²SCAN, unlike the real metal; the moments lower that metal by about 10 meV per Pd atom) and fcc Cu.", "Our list of phases has no other structure of this formula, so none was compared.", "r²SCAN puts the magnetic metals Cr, Fe and Co too low in energy beside many of their compounds, so one that has been made can seem unstable, most of all where that element is among its competing phases. In our tests, the formation energies of CoSb, Co₂P, Zr₂Co, HfCo₂, FeGe, FeSi and Cr₃Si lay about 0.1 to 0.2 eV per atom above measured ones, but those of Pt's alloys with Cr or Fe (CrPt₃, FePt, FePt₃ and Fe₃Pt) lay about as far below.", "r²SCAN can give a metal moments that are too large, or that the real one lacks, and can choose the wrong order."], "structure": {"cell": {"a": 3.954, "b": 17.714, "c": 3.942}, "sites": [["Fe", "4c", 0, 0.1517, 0.25], ["Pd", "4c", 0, 0.5565, 0.25], ["Pd", "4c", 0, 0.75, 0.25], ["Pd", "4c", 0, 0.9427, 0.25], ["Cu", "4c", 0, 0.348, 0.25]], "relaxed_in": "r²SCAN", "before_relaxation": {"source": "a guess, made by putting other elements into another crystal's structure, and relaxing or resizing it with learned potentials", "space_group": "Cmcm", "cell": {"a": 3.947, "b": 17.801, "c": 3.942}, "sites": [["Fe", "4c", 0, 0.1517, 0.25], ["Pd", "4c", 0, 0.5567, 0.25], ["Pd", "4c", 0, 0.7501, 0.25], ["Pd", "4c", 0, 0.9425, 0.25], ["Cu", "4c", 0, 0.3479, 0.25]]}}, "values": {"formation_energy_eV_per_atom": -0.164, "energy_above_hull_meV_per_atom": 0, "cohesive_energy_eV_per_atom": 4.34, "band_gap_eV": 0.0, "states_at_fermi_level_per_eV_per_atom": 0.44, "unenhanced_sommerfeld_coefficient_mJ_per_K2_per_mol_of_atoms": 1.04, "density_g_per_cm3": 10.55, "volume_Å3_per_atom": 13.81, "magnetic_order": "ferromagnetic", "kind_of_order_is_decided_in_this_method": true, "net_moment_μB_per_formula_unit": 4.22, "dimensions_of_bonding": 3, "is_polar": false, "nearest_neighbours_Å": {"Fe–Pd": 2.58, "Pd–Cu": 2.59}, "neighbours": {"Fe": "8 Pd (2 at 2.58, 2 at 2.60 and 4 at 2.63 Å) and 4 Cu at 2.79 Å [cuboctahedron]", "Pd1": "2 Cu at 2.60 Å, 2 Fe at 2.60 Å and 8 Pd (4 at 2.79, 2 at 2.81 and 2 at 2.82 Å) [cuboctahedron]", "Pd2": "4 Cu at 2.63 Å, 4 Fe at 2.63 Å and 4 Pd at 2.79 Å [cuboctahedron]", "Pd3": "2 Fe at 2.58 Å, 2 Cu at 2.59 Å and 8 Pd (4 at 2.79, 2 at 2.82 and 2 at 2.83 Å) [cuboctahedron]", "Cu": "8 Pd (2 at 2.59, 2 at 2.60 and 4 at 2.63 Å) and 4 Fe at 2.79 Å [cuboctahedron]"}, "shortest_distances_of_other_pairs_Å": {"Fe–Fe": 3.94, "Cu–Cu": 3.94}, "lowest_mixture_of_other_formulas": [{"formula": "Fe2Pd6Cu", "space_group": "Fmmm", "share_of_atoms": 0.6, "formation_energy_eV_per_atom": -0.164, "structure_is_from": "Alexandria"}, {"formula": "FePd4Cu3", "space_group": "P4/mmm", "share_of_atoms": 0.267, "formation_energy_eV_per_atom": -0.161, "structure_is_from": "Alexandria"}, {"formula": "FePd2Cu", "space_group": "I4/mmm", "share_of_atoms": 0.133, "formation_energy_eV_per_atom": -0.166, "structure_is_by_analogy": true}], "energy_above_that_mixture_meV_per_atom": -1}, "notes_on_the_results": {"notes": ["The relaxed crystal is itself among the listed phases, one built by analogy with a form of Pd₃CuGa."]}, "run_times": {"relaxation_and_ground_state": ["The learned potential PET-OMat, first guess at the structure, which DFT may not use (10 atoms): 8 s on 4 vCPUs (AMD EPYC).", "r²SCAN single point, 5 runs (10 atoms): from 20 s (270 k-points, light settings) to 63 s (270 k-points, spin-polarised, light settings) on 4 vCPUs (Intel Xeon), summing to 3.0 min.", "r²SCAN single point, 10 runs (spin-polarised): from 17 s (20 atoms, 120 k-points, light settings) to 2.0 min (40 atoms, 60 k-points, light settings) on 16 vCPUs, summing to 7.0 min.", "r²SCAN relaxation, 4 runs (spin-polarised): from 21 s (10 atoms, 320 k-points, 5 steps) to 59 s (20 atoms, 360 k-points, 4 steps) on 16 vCPUs (Intel Xeon), summing to 3.0 min.", "r²SCAN single point with band energies (10 atoms, 720 k-points, bands at 286 k-points, spin-polarised): 31 s on 16 vCPUs (Intel Xeon).", "Together these used 3.0 vCPU-hours."]}}